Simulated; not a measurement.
{"material": "amorphous Al₇₀Si₂₂Sr₈ oxide", "family": "silicate glasses and oxynitrides", "design": {"base": "Al", "second": "Sr", "second_percent": 8, "third": "Si", "third_percent": 22, "fourth": null, "fourth_percent": 0, "nitrogen": 0}, "nominal_atomic_percent": {"Al": 27.24, "O": 61.09, "Si": 8.56, "Sr": 3.11}, "method": "One cell of this glass, which learned potentials quenched from the melt and DFT then relaxed. One cell's values scatter about the glass's. Springs kept the hot anions from pairing. So fast a quench leaves more disorder than a real glass has, and the composition may really crystallise or unmix. VASP then calculated the cells in r²SCAN+rVV10 at one k-point, without spin. A cell counts as relaxed if no force is over 0.15 eV/Å. A learned potential proposes how the ions follow a strain or a field, and directions in which it slides are pinned. That can leave one cell's modulus a fifth too high. The moduli are Voigt's averages, an upper bound. Neighbours are counted within 1.32 times the cation's usual distance to its three nearest anions, and their means are over the cations. The mean bond length averages each kind of bond's median. The formation energy is from the elements' crystals and molecules, whose runs had their own cutoff and k-meshes, with no correction. The electrons' responses are plain r²SCAN's. The spectrum is of independent electrons on a finer mesh, with the empty bands raised by HSE06's shift. Tauc's line is fitted where α is 30,000 to 200,000 per cm, and no gap is given where it ends well below the cells' lowest transitions. The index is at 633 nm, from ε∞ in a finite field, with that spectrum's dispersion.", "check_against_measurements": {"summary": "Against measurements on dense films and bulk glasses of oxides and oxynitrides, this method's mean error, and its root-mean-square error in a change, were: density 1% low and 5% (45 cases); Young's modulus 18% low and 21% (29 cases); index 1% high and 3% (34 cases); dielectric constant κ 3% low and 37% (76 cases); Tauc gap 13% low and 23% (31 cases, and 1 with no value). Over amorphous materials of all sorts, they were 1% high and 2% for 50 bond lengths, and 1% high and 13% for 53 coordination numbers. No formation energy or thermal conductivity was compared.", "properties": {"density": {"bar": "met", "least_change_taken_as_resolved": "12%"}, "Young's modulus": {"bar": "missed, with an error in a change of 21% (23% among films), against a bar of 11% and 64% for predicting no change", "least_change_taken_as_resolved": "26%"}, "refractive index": {"bar": "missed, with an error in a change of 4.1% among films, against a bar of 3.5% and 19% for predicting no change", "least_change_taken_as_resolved": "7%"}, "dielectric constant κ": {"bar": "missed, with an error in a change of 37% (45% among films), against a bar of 15% and 90% for predicting no change", "least_change_taken_as_resolved": "45%"}, "Tauc gap": {"bar": "missed, with an error in a change of 23%, against a bar of 9% and 39% for predicting no change", "least_change_taken_as_resolved": "26%"}, "mean bond length": {"bar": "missed, with an error in a change of 2.7% among films, against a bar of 2% and 22% for predicting no change", "least_change_taken_as_resolved": "4%"}, "mean coordination number": {"bar": "missed, with an error in a change of 13% (15% among films), against a bar of 10% and 69% for predicting no change", "least_change_taken_as_resolved": "17%"}}}, "atoms_in_the_cell": {"Al": 28, "O": 63, "Si": 9, "Sr": 3}, "density_g_per_cm3": 3.15, "youngs_modulus_gpa": 121.703, "mean_coordination": 4.6, "mean_bond_length_angstrom": 1.869, "formation_energy_ev_per_atom": -3.173, "static_dielectric_constant": 8.121, "refractive_index": 1.646, "tauc_gap_ev": 5.775, "bulk_modulus_gpa": 89.647, "shear_modulus_gpa": 47.774, "electronic_dielectric_constant": 2.671, "hse06_gap_between_levels_at_gamma_ev": 5.48, "failures": [], "structure_from_the_learned_potential": {"cubic_cell_side_angstrom": 10.638, "positions_angstrom": {"Al": [[6.002, 9.88, 0.358], [10.321, 8.53, 0.719], [0.599, 1.377, 0.743], [8.091, 4.612, 7.906], [0.928, 7.662, 3.545], [4.986, 9.488, 8.369], [1.697, 4.592, 10.553], [5.689, 3.012, 6.487], [2.412, 7.752, 10.198], [8.567, 3.83, 3.45], [3.058, 6.047, 2.572], [7.379, 0.896, 2.821], [7.753, 7.661, 9.644], [8.796, 0.303, 0.303], [3.412, 3.306, 4.105], [7.159, 5.67, 5.61], [5.784, 0.185, 5.444], [10.558, 5.391, 1.779], [9.03, 7.429, 6.737], [3.892, 5.404, 5.537], [9.079, 2.288, 9.184], [0.326, 2.737, 3.874], [4.051, 3.542, 9.002], [7.776, 10.082, 8.04], [1.034, 5.877, 6.34], [8.5, 1.954, 6.093], [3.663, 6.512, 8.372], [8.884, 5.016, 10.439]], "O": [[0.459, 9.708, 7.498], [6.624, 4.456, 6.839], [2.642, 7.597, 3.184], [0.618, 6.491, 4.771], [6.233, 10.222, 7.187], [4.256, 7.589, 9.997], [0.118, 0.37, 5.064], [8.44, 6.061, 9.094], [0.352, 1.35, 2.658], [10.512, 7.254, 2.047], [4.98, 7.808, 7.547], [2.382, 6.038, 9.778], [6.062, 0.244, 3.695], [8.831, 10.552, 3.233], [2.465, 8.122, 8.396], [8.0, 3.703, 9.684], [8.735, 5.677, 6.546], [7.566, 2.634, 2.643], [3.16, 5.079, 3.994], [7.257, 7.532, 5.923], [8.329, 0.6, 9.25], [10.596, 4.832, 0.016], [0.781, 4.231, 6.871], [4.621, 2.321, 7.798], [2.822, 6.052, 6.738], [4.526, 10.376, 10.109], [8.841, 0.271, 6.702], [4.449, 3.716, 5.491], [8.516, 8.461, 8.13], [1.915, 2.625, 4.39], [2.13, 1.918, 7.084], [0.737, 9.386, 3.267], [7.188, 0.295, 1.098], [6.612, 6.669, 0.141], [0.18, 7.087, 7.414], [8.627, 5.333, 1.503], [1.864, 2.869, 0.938], [4.158, 3.05, 2.538], [9.337, 2.685, 4.726], [5.514, 8.607, 1.488], [1.764, 5.397, 1.598], [4.567, 6.103, 1.634], [7.566, 5.179, 3.992], [1.812, 0.665, 10.216], [9.637, 8.645, 5.568], [9.597, 1.919, 0.305], [3.608, 10.416, 7.784], [0.107, 2.353, 8.695], [10.298, 4.134, 3.001], [4.363, 2.945, 0.005], [4.184, 1.018, 5.567], [2.275, 3.628, 9.038], [6.756, 1.798, 5.792], [8.602, 2.921, 7.512], [8.609, 8.435, 0.377], [6.55, 9.147, 9.462], [3.482, 0.804, 1.498], [0.563, 8.146, 9.87], [10.345, 10.271, 0.856], [5.129, 9.056, 5.172], [2.583, 9.054, 0.744], [4.661, 5.076, 8.605], [5.318, 6.366, 5.347]], "Si": [[3.032, 10.504, 0.18], [5.64, 7.834, 6.043], [3.542, 1.171, 7.051], [0.864, 8.315, 8.231], [10.145, 10.022, 6.201], [5.187, 7.219, 0.631], [3.422, 2.439, 1.242], [10.426, 0.02, 3.462], [1.245, 3.046, 7.853]], "Sr": [[3.668, 9.75, 3.356], [6.226, 4.126, 1.235], [7.849, 7.411, 2.6]]}}, "structure_relaxed_by_dft": {"cubic_cell_side_angstrom": 10.63, "positions_angstrom": {"Al": [[5.997, 9.875, 0.356], [10.309, 8.529, 0.722], [0.593, 1.381, 0.741], [8.098, 4.607, 7.894], [0.934, 7.655, 3.531], [4.977, 9.481, 8.364], [1.696, 4.585, 10.546], [5.686, 3.015, 6.494], [2.408, 7.734, 10.198], [8.562, 3.83, 3.448], [3.061, 6.039, 2.569], [7.373, 0.9, 2.816], [7.746, 7.66, 9.633], [8.788, 0.307, 0.307], [3.42, 3.304, 4.106], [7.16, 5.667, 5.609], [5.783, 0.183, 5.439], [10.546, 5.389, 1.775], [9.026, 7.421, 6.746], [3.892, 5.399, 5.542], [9.068, 2.289, 9.183], [0.328, 2.741, 3.87], [4.05, 3.539, 8.991], [7.761, 10.079, 8.038], [1.028, 5.869, 6.333], [8.491, 1.951, 6.088], [3.659, 6.51, 8.368], [8.877, 5.024, 10.426]], "O": [[0.456, 9.703, 7.493], [6.628, 4.454, 6.837], [2.65, 7.594, 3.175], [0.626, 6.487, 4.762], [6.221, 10.218, 7.179], [4.252, 7.578, 9.988], [0.117, 0.368, 5.06], [8.43, 6.064, 9.074], [0.357, 1.354, 2.655], [10.51, 7.251, 2.037], [4.968, 7.804, 7.545], [2.389, 6.022, 9.774], [6.058, 0.252, 3.692], [8.822, 10.548, 3.224], [2.463, 8.109, 8.395], [7.993, 3.709, 9.675], [8.746, 5.669, 6.533], [7.561, 2.636, 2.637], [3.177, 5.078, 3.993], [7.257, 7.52, 5.949], [8.318, 0.602, 9.246], [10.588, 4.832, 0.008], [0.781, 4.228, 6.874], [4.617, 2.311, 7.792], [2.813, 6.052, 6.734], [4.518, 10.365, 10.101], [8.823, 0.269, 6.697], [4.449, 3.711, 5.497], [8.517, 8.464, 8.131], [1.917, 2.634, 4.386], [2.122, 1.913, 7.075], [0.733, 9.375, 3.26], [7.178, 0.301, 1.096], [6.612, 6.657, 0.127], [0.182, 7.079, 7.41], [8.624, 5.343, 1.498], [1.861, 2.873, 0.933], [4.161, 3.05, 2.537], [9.327, 2.68, 4.719], [5.522, 8.594, 1.48], [1.762, 5.393, 1.6], [4.567, 6.087, 1.629], [7.56, 5.179, 3.987], [1.805, 0.67, 10.213], [9.619, 8.634, 5.567], [9.578, 1.925, 0.312], [3.595, 10.399, 7.778], [0.106, 2.343, 8.701], [10.287, 4.13, 2.993], [4.361, 2.948, 0.003], [4.173, 1.002, 5.554], [2.278, 3.62, 9.032], [6.746, 1.799, 5.796], [8.607, 2.917, 7.506], [8.596, 8.433, 0.379], [6.542, 9.142, 9.449], [3.477, 0.804, 1.5], [0.557, 8.133, 9.867], [10.338, 10.269, 0.855], [5.141, 9.046, 5.163], [2.577, 9.043, 0.742], [4.659, 5.07, 8.577], [5.322, 6.355, 5.349]], "Si": [[3.025, 10.495, 0.182], [5.641, 7.826, 6.045], [3.534, 1.164, 7.04], [0.862, 8.312, 8.23], [10.128, 10.015, 6.197], [5.187, 7.205, 0.627], [3.419, 2.44, 1.242], [10.421, 0.021, 3.455], [1.241, 3.037, 7.855]], "Sr": [[3.66, 9.754, 3.371], [6.235, 4.117, 1.229], [7.835, 7.421, 2.61]]}}, "run_times": ["melt and quench on the learned potential PET-MAD-S 1.6 (with VASP's single points, to correct its pressure), 6 runs (102 to 103 atoms): 4,556 to 8,077 s each on 4 vCPUs (AMD EPYC).", "r²SCAN+rVV10 relaxation in VASP, 6 runs (102 to 103 atoms): 168 to 432 s each on 16 vCPUs (AMD EPYC, Intel Xeon).", "r²SCAN response to a field in VASP, 4 runs (102 to 103 atoms): 568 to 1,043 s each on 16 vCPUs (AMD EPYC, Intel Xeon).", "r²SCAN+rVV10 force constants in VASP, 4 runs (102 to 103 atoms): 429 to 568 s each on 16 vCPUs (AMD EPYC, Intel Xeon).", "r²SCAN+rVV10 elastic constants in VASP, 5 runs (102 to 103 atoms): 813 to 1,144 s each on 16 vCPUs (AMD EPYC, Intel Xeon).", "HSE06 levels in VASP, 4 runs (102 to 103 atoms): 90 to 200 s each on 16 vCPUs (AMD EPYC, Intel Xeon).", "r²SCAN optical spectrum in VASP, 4 runs (102 to 103 atoms): 273 to 689 s each on 16 vCPUs (AMD EPYC, Intel Xeon).", "r²SCAN+rVV10 elastic constants in VASP, with no result: 760 s on 16 vCPUs (Intel Xeon)."]}